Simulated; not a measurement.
{"formula": "InP", "space_group": "P6_3mc", "property": "Pockels effect", "method": {"name": "r²SCAN perturbation theory for χ⁽²⁾, the Raman tensors and the Born charges, and r²SCAN+rVV10 finite displacements for the vibrations at Γ, in a clamped cell at 0 K and at low optical frequency", "program": "The DFT code, with our own scripts for combining those by Veithen, Gonze and Ghosez's formula", "known_error": "In our tests on three crystals whose gaps in r²SCAN are under 1.5 eV, CdSe's r was 0.9 times the measured one, GaAs's 1.4 times, and CuCl's had the wrong sign."}, "notes": ["r is in Voigt's notation, with x along a and z along c. Symmetry gives the entries that aren't listed, and all change sign in the inverted crystal.", "Each largest value is over all polarisations of the light and directions of the field. The field's sense, which isn't given, is the one that makes r positive, and its parts' signs follow that.", "A field E changes the refractive index n by −n³rE/2.", "The remaining notes are on the crystal's structure and ground state.", "The gap in r²SCAN+rVV10 is typically 20 to 30% too narrow, by our tests."], "structure": {"cell": {"a": 4.154, "c": 6.821}, "sites": [["In", "2b", "1/3", "2/3", 0], ["P", "2b", "1/3", "2/3", 0.3744]], "relaxed_in": "r²SCAN+rVV10", "starting_structure": "a calculated one from the Open Quantum Materials Database"}, "values": {"largest_r_pm_per_V": 2.75, "largest_n3r_pm_per_V": 79.8, "largest_n3r_over_the_permittivity_along_the_field_pm_per_V": 6.37, "of_the_largest_r": {"light_polarised": "along c", "field": "along c", "electrons_part_pm_per_V": 3.49, "ions_part_pm_per_V": -0.74, "clamped_permittivity_along_the_field": 12.5, "vibrations_that_give_most": [{"frequency_cm-1": 298, "part_pm_per_V": -0.74, "kinetic_energy": "79% on P and 21% on In"}]}, "r_pm_per_V": {"r33": -2.75, "r13": 1.08, "r51": 1.07}, "electrons_parts_pm_per_V": {"r33": -3.49, "r13": 1.28, "r51": 1.24}, "ions_parts_pm_per_V": {"r33": 0.74, "r13": -0.19, "r51": -0.18}, "refractive_indices_for_light_polarised": {"across c": 3.031, "along c": 3.073}}, "measured": ["Measured on InP (F-43m): refractive index 3.41 (at 700 nm).", "Measured on InP (F-43m): refractive index 3.45 (at 918 nm).", "Measured on InP (F-43m): refractive index 3.1 (298 K).", "Measured on InP (F-43m): refractive index 3.37.", "Measured on InP (zincblende, F-43m): refractive index 3.4 (300 K)."], "ground_state": {"method": "r²SCAN+rVV10", "program": "dft", "energy_above_hull_meV_per_atom": 0, "magnetic_order": "none"}, "notes_on_the_results": {"notes": ["The electrons' response keeps r²SCAN's own gap, which is about 1.2 eV on its k-mesh, though a mesh can miss the band edges. The cell is clamped, as above its acoustic resonances, so the part that a piezoelectric strain adds is left out.", "The product n³r is largest for about the same light and field as r.", "The ratio of n³r to the clamped permittivity along the field is largest for about the same light and field as r."]}, "run_times": {"this_property": ["r²SCAN DFPT Raman tensors and χ⁽²⁾ with their ground state, 2 runs (4 atoms): 3.0 min (144 k-points, 1,568-point k-mesh for the field's response in a reduced basis) and 9.9 min (320 k-points, 2,560-point k-mesh for the field's response in a reduced basis) on 16 vCPUs.", "r²SCAN+rVV10 finite-difference Γ-point phonons with their ground state (4 atoms, 320 k-points): 39 s on 16 vCPUs (AMD EPYC).", "r²SCAN DFPT permittivity and Born charges with their ground state (4 atoms, 320 k-points, 2,560-point k-mesh for the field's response in a reduced basis): 1.7 min on 4 vCPUs (AMD EPYC).", "Together these used 3.7 vCPU-hours."]}}